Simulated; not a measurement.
{"what": "The least recoil energy that knocks Cl off a surface, as in sputtering and in the ion step of plasma atomic layer etching", "surface": "a rearranged form of amorphous SiO₂ with OH, then modified (added HCl: 4 in the cell, or 2.8 per nm²)", "kick": "It's given to the Cl atom, along the outward normal.", "series": "Other records change the material, its ending, the modifier, its coverage, the kicked atoms or the angle.", "method": "Born–Oppenheimer molecular dynamics in plane-wave PAW DFT, with r²SCAN in VASP, a cutoff of 400 eV and no dipole correction. So these trajectories have PREC = Accurate, a tolerance of 2e-6 eV for the electrons, and steps at most two thirds as long. The cell has Γ alone, Gaussian smearing of 0.08 eV, whose free energy it follows, and the PAW files Cl, H, O and Si.", "search": "The kicked atoms are given one common velocity, and the rest start still, at 0 K. Velocity Verlet moves them on VASP's forces, with no thermostat and a time step that keeps each move under about 0.1 Å. As bonds stretch, the electrons are solved again from spin-polarised starts, and a lower state is taken. A trial near the threshold then goes back to about where that state became the lower. The energy that it still gains is added to the outward motion of the kicked atoms and their ligands. A trial ends once the leading atom has turned back, or has come clear, with whatever it carries, by 2.5 Å more than the covalent radii's sum and at least 4 Å, or by 0.8 Å less once it's over the whole slab and pulled by under 0.2 eV/Å. One that does neither in 1.6 ps or 1,050 steps, or that nears the slab's next image, counts as not leaving. One that is clear counts as leaving if it has energy to spare. That is its kinetic energy along the normal, less the binding that remains and the numerical drift of the total energy, of which a hot molecule, or one with atoms that weren't kicked, is charged only its rise's share. The binding comes from the slab and the fragment calculated apart, each neutral and as it stands. Kicks are tried until one that takes it off and one that doesn't lie within 6%. That assumes that a stronger kick never does less, which can fail where the atom runs into others or can take them with it. Where that seemed likely, a weaker kick was tried too.", "limits": "This is one site and one direction, and counts only the first flight. What leaves is taken to be neutral, and the electrons stay in their lowest state that was found. Their total spin is free to change, which a real flight may be too quick for, and would then cost more. There are no vibrations, which would spread the threshold, and no spin–orbit coupling, which would lower it for a heavy open-shell atom. It isn't the ion energy at which sputtering begins, since an ion passes on only part of its energy, and that has to be turned outwards.", "check_against_measurements": "Three thresholds in r²SCAN were checked against electron-beam damage. A threshold's largest part is the energy to free an atom, which was checked by 24 elements' cohesive energies, without zero-point or spin–orbit terms. In r²SCAN those are a mean of 0.36 eV (6%) off, and the differences between elements 0.51 eV (25%), of which 94% have the right sign. The three thresholds meet the marks that were set beforehand, and those differences miss theirs, of 20%. Neither check has a surface of this sort, so it's unchecked.", "slab": "Cl₄H₁₆O₆₀Si₂₉, over 145 Å². The slab was cut from a glass that the learned potential PET-MAD-S 1.6 quenched from the melt, and that r²SCAN+rVV10 relaxed to zero stress. Its lower part is held, and the cut bonds there are capped with H or OH. That potential chose which silanols to condense, and annealed the top, and r²SCAN+rVV10 then chose among several forms. This is one patch of 1.5 nm² of one glass, whose sites differ from each other and from other patches'. It has strained small rings, and hollows about 5 Å deep. All that, and any count in its name, describes the surface as it was first made. A further search with nothing added, on learned potentials and then in DFT, found a rearranged form, which is the start here. Its energy against the first, in eV a cell, is -1.62 in r²SCAN+rVV10, -2.00 in RPBE and -1.62 in rev-vdW-DF2. Back bonds broken: 3 Si–O. New ones: 2 Si–O. A real surface needn't have this form. The modified layer is the lowest, in r²SCAN+rVV10 in our DFT code, of those that learned potentials proposed after 5,396 trial structures. A plasma leaves a layer that is less ordered, and often thicker. Its lattice is r²SCAN+rVV10's, from our DFT code. Its free atoms were relaxed in r²SCAN in VASP, to a largest force of 0.04 eV/Å.", "threshold_in_r²SCAN": {"eV": 1.9, "between_eV": [1.877, 1.98], "found": "where the spare energy vanishes, by interpolation", "the_Cl_leaves_just_above_it_as": "HCl"}, "the_kicked_atoms": {"about": "In r²SCAN, before the kick. Bonds are judged by distance, up to 1.25 times the covalent radii's sum, but none is counted between a compound's cations, and only one for an H on a non-metal. Bader's charges scatter by about 0.1 e between like atoms.", "kicked_mass_Da": 35.5, "depth_of_the_Cl_under_the_highest_atom_Å": 0.25, "bonds_to_the_rest_Å": "none", "nearest_contact": "Cl–H, at 1.85 Å. With no bond by that rule, it may still be held by its charge or by hydrogen bonds.", "Bader_charges_e": {"the_kicked_Cl": -0.7}, "the_slab's_gap_on_these_k_points_eV": 6.04}, "frozen_removal_energy": {"about": "The energy to take the kicked atoms far away with every atom frozen, theirs and the slab's, as single points on the r²SCAN structure. The slab and the free atoms are each neutral, and each the lowest that a few starting spins led to. The other methods start from r²SCAN's electronic states, and only rVV10 has long-range dispersion. Nothing relaxes, so it's more than a desorption energy.", "eV": {"r²SCAN": 5.65, "r²SCAN+rVV10": 5.72, "PBEsol": 5.88, "RPBE": 5.3, "HSE06": 5.66}, "the_methods": "agree that it costs energy", "spread_eV": 0.58, "spread_%_of_r²SCAN's": 10.2, "moments_in_r²SCAN_μB": {"free Cl": 1, "the slab that is left": 1.0}}, "trials_in_r²SCAN": [{"kick_eV": 1.877, "outcome": "HCl comes clear, but would fall back", "after_fs": 385, "steps_calculated": 385, "highest_rise_Å": 4.69, "kinetic_energy_along_the_normal_eV": 0.03, "binding_that_remains_eV": 0.05, "spare_eV": -0.02, "drift_of_the_total_energy_%_of_the_kick": 0.5}, {"kick_eV": 1.98, "outcome": "HCl leaves", "after_fs": 259, "steps_calculated": 259, "highest_rise_Å": 4.24, "kinetic_energy_along_the_normal_eV": 0.13, "binding_that_remains_eV": 0.08, "spare_eV": 0.05, "drift_of_the_total_energy_%_of_the_kick": 0.4}], "the_slowest_flight_that_left": {"about": "In r²SCAN, after the kick of 1.98 eV. The rise, the kinetic energy and the pull are along the normal, for the centre of mass of the kicked atoms with any ligands that hung on them, less any that have broken away. Their moment is that within the PAW spheres, which hold only part of it.", "columns": ["fs", "rise_Å", "kinetic_energy_eV", "the_cell's_potential_energy_eV", "pull_back_eV_per_Å", "moment_μB"], "rows": [[16.0, 0.51, 1.72, 0.21, 0.82, 0.0], [34.0, 1.03, 1.28, 0.57, 0.89, 0.0], [54.0, 1.5, 0.8, 0.85, 1.14, 0.0], [86.0, 2.01, 0.27, 0.89, -0.09, 0.0], [118.0, 2.5, 0.56, 1.02, 0.14, 0.0], [149.0, 3.01, 0.44, 1.08, 0.51, 0.0], [185.0, 3.51, 0.28, 1.27, 0.49, 0.0], [233.0, 4.01, 0.16, 1.4, 0.5, 0.0]], "hardest_pull_eV_per_Å": 1.22, "at_a_rise_of_Å": 1.69, "as_HCl_comes_clear": {"angle_from_the_normal_deg": 52, "kinetic_energy_of_its_sideways_motion_eV": 0.22, "kinetic_energy_of_its_rotation_and_vibration_eV": 0.01, "kinetic_energy_of_the_slab_eV": 0.18, "largest_move_of_an_atom_of_the_slab_Å": 1.7}}, "least_energy_of_a_particle_that_could_give_the_kick": {"about": "By the kinematics of one elastic head-on collision, from the r²SCAN threshold. They hold only for one direct hit from behind the atom, as by an electron that has crossed a thin foil, and aren't thresholds for a plasma's ions.", "an_ion_eV": {"He": 5.22, "Ne": 2.06, "Ar": 1.91, "Kr": 2.28, "Xe": 2.84}, "an_electron_keV": 29.9}, "tests_of_the_method": {"The frozen removal energy in r²SCAN on a shifted 2×2 mesh": {"eV": 5.66, "difference_eV": 0.01, "difference_%": 0.2}}, "structure": {"about": "In Å, with atoms counted from 0.", "cell": [[12.048, 0.0, 0.0], [-0.184, 12.041, 0.0], [0.0, 0.0, 26.3]], "symbols": ["O", "Si", "Si", "Si", "O", "Si", "O", "O", "O", "O", "O", "O", "O", "O", "O", "O", "Si", "Si", "Si", "Si", "Si", "O", "O", "O", "O", "O", "H", "H", "O", "O", "H", "H", "H", "H", "Si", "Si", "O", "O", "O", "O", "O", "Si", "O", "O", "O", "O", "Si", "Si", "O", "Si", "Si", "O", "O", "O", "Si", "O", "O", "Si", "O", "O", "Si", "O", "Si", "Si", "Si", "O", "Si", "O", "O", "O", "O", "O", "O", "O", "O", "O", "O", "Si", "O", "O", "Si", "Si", "O", "O", "Si", "O", "Si", "Si", "O", "O", "O", "O", "H", "O", "O", "O", "H", "Cl", "Cl", "Cl", "H", "H", "H", "H", "H", "Cl", "H", "H", "H"], "positions": [[8.161, 3.645, 3.092], [6.606, 3.958, 3.436], [6.571, 8.685, 3.449], [0.771, 0.764, 3.654], [7.192, 10.182, 3.744], [9.444, 3.98, 4.027], [5.076, 8.57, 4.086], [7.549, 7.546, 4.092], [5.941, 2.668, 4.148], [2.237, 0.405, 4.21], [6.488, 5.182, 4.481], [9.145, 0.083, 4.704], [11.695, 0.874, 4.784], [9.067, 5.368, 4.81], [3.884, 10.753, 4.875], [9.703, 2.679, 4.951], [7.654, 6.183, 4.968], [7.948, 10.878, 5.0], [10.2, 1.178, 5.301], [4.285, 9.267, 5.312], [3.326, 0.06, 5.346], [8.806, 9.659, 5.647], [2.968, 8.441, 5.835], [6.863, 11.426, 6.101], [5.329, 9.28, 6.562], [2.308, 11.819, 6.685], [5.891, 4.253, 2.189], [6.495, 8.504, 2.0], [0.771, 2.226, 2.933], [0.269, 11.59, 2.618], [10.634, 4.226, 3.212], [2.94, 4.14, 3.884], [1.397, 2.37, 2.221], [11.44, 11.547, 2.236], [2.859, 4.26, 5.32], [5.269, 2.549, 5.618], [4.429, 1.182, 5.627], [2.686, 5.836, 5.577], [4.261, 3.762, 5.954], [1.656, 3.422, 6.025], [7.456, 6.446, 6.536], [2.988, 7.016, 6.606], [6.404, 2.605, 6.744], [10.252, 1.146, 6.938], [4.484, 6.886, 7.245], [11.482, 3.407, 7.446], [1.045, 3.231, 7.518], [6.971, 11.533, 7.722], [8.806, 3.231, 7.688], [10.233, 2.48, 7.882], [7.396, 2.494, 7.996], [1.894, 6.977, 7.779], [7.715, 0.924, 8.219], [8.059, 10.399, 8.108], [2.015, 0.251, 8.15], [1.419, 1.766, 8.088], [0.743, 11.239, 8.699], [11.394, 10.471, 8.991], [5.539, 11.369, 8.462], [3.125, 12.298, 9.115], [1.43, 5.953, 8.939], [11.955, 6.367, 9.29], [4.576, 11.89, 9.673], [10.319, 2.966, 10.891], [2.057, 7.229, 11.517], [5.423, 1.109, 10.411], [11.469, 7.545, 10.315], [2.324, 6.213, 10.276], [2.93, 8.582, 11.316], [11.598, 9.002, 9.649], [1.606, 4.42, 8.47], [9.521, 2.106, 11.976], [4.424, 10.696, 10.762], [2.606, 6.604, 12.923], [10.484, 11.294, 10.03], [6.83, 2.687, 11.963], [10.378, 2.131, 9.47], [9.199, 9.607, 7.243], [10.652, 10.227, 7.55], [9.174, 8.066, 7.717], [5.213, 8.223, 7.819], [7.936, 7.055, 7.94], [6.635, 7.872, 8.494], [4.275, 8.785, 9.012], [4.276, 9.102, 10.593], [9.988, 7.109, 10.781], [8.957, 5.866, 10.523], [5.906, 2.628, 10.638], [7.679, 6.064, 11.488], [5.503, 8.313, 11.357], [4.992, 7.265, 13.633], [8.379, 5.96, 9.01], [5.538, 6.406, 13.82], [6.761, 3.106, 9.344], [9.694, 4.438, 10.669], [0.471, 7.535, 11.574], [4.448, 4.159, 14.238], [3.162, 3.862, 14.347], [6.431, 4.811, 14.097], [4.31, 3.856, 10.808], [7.525, 5.623, 12.344], [5.315, 7.687, 12.764], [2.441, 5.685, 13.21], [4.026, 6.999, 13.456], [8.552, 2.223, 12.059], [12.243, 3.17, 11.512], [6.634, 3.344, 12.675], [10.296, 12.233, 9.896], [6.251, 7.93, 10.874]], "held_atoms": [0, 1, 2, 3, 4, 5, 6, 7, 8, 9, 10, 11, 12, 13, 14, 15, 16, 17, 18, 19, 20, 21, 22, 23, 24, 25, 26, 27, 28, 29, 30, 31, 32, 33], "kicked_atoms": [98], "direction_of_the_kick": [0, 0, 1], "moves_of_over_0.2_Å_by_the_end_of_the_trial_at_1.98_eV": {"O 71": [-0.05, 0.22, 0.0], "O 75": [-0.12, 0.18, -0.07], "O 88": [0.27, -0.34, 0.16], "O 90": [0.63, -0.97, 0.59], "H 92": [-0.71, 0.39, 3.47], "O 94": [0.28, 0.05, -0.21], "H 96": [0.05, 0.04, 1.08], "Cl 97": [0.59, -0.55, 0.41], "Cl 98": [-2.03, 1.39, 4.24], "Cl 99": [-0.19, -0.13, -0.18], "H 100": [-0.49, 0.34, -0.87], "H 101": [1.01, -0.85, 1.06], "H 103": [0.84, -0.34, 0.27], "H 104": [-0.04, 0.28, -0.03], "Cl 105": [0.07, -0.23, -0.01], "H 106": [-0.35, -0.13, 0.01], "H 108": [0.19, 0.56, -0.01]}}, "notes_on_the_results": {"doubts": ["The Cl is an ion on the surface, by its Bader charge, and what leaves is taken to be neutral. Unless a proton moves, much of the threshold is the cost of moving an electron."]}, "run_times": ["r²SCAN relaxation in VASP (109 atoms): 636 s on 32 vCPUs (AMD EPYC).", "single point in VASP (r²SCAN), 7 runs (104 to 109 atoms): 75 to 650 s each on 32 vCPUs (AMD EPYC, Intel Xeon).", "single points of a free atom or molecule in VASP, in several spin states (r²SCAN), 4 runs (1 to 5 atoms): 31 to 282 s each on 16 vCPUs (AMD EPYC, Intel Xeon).", "a leg of a r²SCAN trajectory in VASP, 17 runs (109 atoms): 2,365 to 4,692 s each on 32 vCPUs (AMD EPYC, Intel Xeon).", "single points in VASP (r²SCAN, r²SCAN+rVV10, PBEsol, RPBE), 2 runs (108 to 109 atoms): 123 to 260 s each on 32 vCPUs (AMD EPYC).", "single points of a free atom or molecule in VASP, in several spin states (r²SCAN, r²SCAN+rVV10, PBEsol, RPBE) (1 atoms): 41 s on 16 vCPUs (AMD EPYC).", "r²SCAN single point in VASP, with Bader's charges by critic2 (109 atoms): 169 s on 32 vCPUs (AMD EPYC).", "single points in VASP (r²SCAN, HSE06), 2 runs (108 to 109 atoms): 401 to 827 s each on 32 vCPUs (AMD EPYC).", "single points of a free atom or molecule in VASP, in several spin states (r²SCAN, HSE06) (1 atoms): 42 s on 16 vCPUs (Intel Xeon)."]}